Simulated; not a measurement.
{"title": "Zn in place of Ga, by its depth in GaSb(110)", "sort": "surface segregation", "process": "epitaxy on GaSb from the vapour, or its doping, pretreatment or contamination", "equation": "Zn (deep) + Ga (shallow) → Zn (shallow) + Ga (deep)", "surface": "GaSb(110): unreconstructed, and the face of cleavage rather than the usual one of growth. It is clean.", "series": [{"series": "surface segregation, as the crystal changes (dopant: Zn; its sublattice: cation sites; face: (110); cover: none)", "what_changes": "the crystal", "here": "GaSb"}, {"series": "surface segregation, as the dopant changes (its sublattice: cation sites; crystal: GaSb; face: (110); cover: none)", "what_changes": "the dopant", "here": "Zn"}], "method": {"slab": "The slab has 9 atomic layers, and was built at the bulk's r²SCAN+rVV10 lattice constants. Its lowest layer is held, as is the underside's ending of H. The top's reconstruction and cover were chosen, and weren't tested against others. The dopant was relaxed from the lattice's sites. No other form, such as an interstitial, was searched for. For this record DFT relaxed all but the 24 held atoms of the slab's 120 (Ga₅₃ZnSb₅₄H₁₂), in a periodic cell of 12.95 by 12.21 Å at 90° (1.58 nm²) that is 32.5 Å high.", "dft": "Plane-wave PAW DFT in our DFT code, with a cutoff of 510 eV (around which the plane waves fade out), a 2×2 mesh of k-points shifted from Γ by 0.5 and 0.5 of a step, Gaussian smearing of 0.02 eV and a dipole correction. Structures were converged on r²SCAN+rVV10's own forces, to 0.03 eV/Å unless a doubt says otherwise, by our optimiser, in which a learned potential only chooses the next point. Each energy is then a single point with a search for lower electronic states, magnetic ones included. The values in HSE06-D3(BJ), rev-vdW-DF2 and RPBE are such single points on r²SCAN+rVV10's structures, and not those methods' own minima or saddles. RPBE has no dispersion term, so can put a state that dispersion binds, as it does a large adsorbed molecule, far too high.", "search": "Each slab was relaxed by DFT from the built lattice, with no search for rebuilt forms, so a lower form may exist."}, "known_errors": ["This sort of step missed our check against measurements. Against 6 measured segregation enthalpies on Si(001) and Ge(001), r²SCAN+rVV10 was off by 0.29 eV on average (53% of their mean size), and too low in 4. On the same structures the error was 0.30 eV (53%) in HSE06-D3(BJ), 0.26 eV (47%) in rev-vdW-DF2, 0.28 eV (51%) in RPBE. Of 9 differences over 0.3 eV between those cases, r²SCAN+rVV10 had the right sign in 8, and was off by 0.39 eV (72%) on average. The references are all one laboratory's, from growth that may not have reached equilibrium, and no compound was checked.", "On our structures, mostly of non-metals, VASP's single points repeated 133 of r²SCAN+rVV10's barriers to 0.008 eV on average (1% of their mean size), and 159 reaction energies to 0.012 eV (1%). A finer k-mesh moved such values by under 0.01 eV on average (under 1%), and by 0.17 eV at most.", "Segregation energies can depend more on the k-mesh than that average, where the dopant gives a carrier. A dopant can also give its carrier to the surface's own states, and its energy then needn't have levelled off by the deep reference's layer.", "Energies are electronic ones, extrapolated to no smearing, with no zero-point, thermal or entropy terms and no spin–orbit coupling. They hold for this slab and coverage, and the slab's size wasn't varied for this case."], "values": [{"quantity": "segregation energy to the top atomic layer", "definition": "The neutral slab's energy with the Zn atom there, less that with it in the sixth atomic layer, so it's negative where the shallower site is favoured. There is one Zn atom to 158 Å² of the face, so neither state is the dilute bulk's.", "eV": {"r²SCAN+rVV10": 0.01, "HSE06-D3(BJ)": -0.03, "rev-vdW-DF2": 0.07, "RPBE": 0.04}, "agreement": "The slab's 3 methods with dispersion lie on both sides of zero, and span 0.10 eV."}, {"quantity": "segregation energy to the second atomic layer", "definition": "As for the value before, at this site.", "eV": {"r²SCAN+rVV10": 0.03, "HSE06-D3(BJ)": 0.02, "rev-vdW-DF2": 0.03, "RPBE": 0.01}, "agreement": "The slab's 3 methods with dispersion agree on the sign, and span 0.01 eV."}, {"quantity": "segregation energy to the third atomic layer", "definition": "As for the value before, at this site.", "eV": {"r²SCAN+rVV10": 0.0, "HSE06-D3(BJ)": -0.01, "rev-vdW-DF2": 0.02, "RPBE": 0.03}, "agreement": "The slab's 3 methods with dispersion lie on both sides of zero, and span 0.03 eV."}, {"quantity": "segregation energy to the fourth atomic layer", "definition": "As for the value before, at this site.", "eV": {"r²SCAN+rVV10": -0.01, "HSE06-D3(BJ)": -0.02, "rev-vdW-DF2": 0.0, "RPBE": 0.0}, "agreement": "The slab's 3 methods with dispersion span 0.02 eV."}], "notes": ["HSE06-D3(BJ)'s values are less sure, since the program warned of the state “Zn in the top atomic layer”, the state “Zn in the second atomic layer”, the state “Zn in the third atomic layer”, the state “Zn in the fourth atomic layer” and the state “Zn in the sixth atomic layer” (gap may close).", "In HSE06-D3(BJ) the atoms' moments differ much from r²SCAN+rVV10's in the state “Zn in the second atomic layer”, the state “Zn in the third atomic layer”, the state “Zn in the fourth atomic layer” and the state “Zn in the sixth atomic layer”."], "states": {"about": "All of these are r²SCAN+rVV10's, unless a key names another method. An atom's number is its place in the cell, and a bonded neighbour is any atom within about 1.3 times the sum of the covalent radii, which at a saddle can be a mere contact. Atoms' moments are Hirshfeld's. A slab's gap and edges are those of the whole thin slab at its k-points, surface states and underside included, so they aren't the material's own. Those points omit Γ, so they can overstate even the slab's gap, and serve only to compare states. The dipole is the whole cell's, and is positive where its positive end is on top.", "each": [{"state": "Zn in the top atomic layer", "formula": "Ga₅₃ZnSb₅₄H₁₂", "forms_relaxed_by_dft": 1, "bonded_neighbours_Å": {"Zn8": "Sb4 2.59, Sb5 2.59, Sb20 2.60"}, "bader_charges_e": {"Zn8": 0.3}, "moments_muB": {"cell": 0.95}, "gap_eV": {"r²SCAN+rVV10": 0.05, "HSE06-D3(BJ)": 0.12}, "band_edges_from_the_vacuum_eV": {"HSE06-D3(BJ)": {"highest_filled": -5.15, "lowest_empty": -5.03}}, "dipole_e_Å": -0.21, "positions_Å": "Sb4 2.14 4.33 24.93; Sb5 6.49 4.34 24.92; Zn8 4.31 5.56 24.22; Sb20 4.32 7.54 22.53"}, {"state": "Zn in the second atomic layer", "formula": "Ga₅₃ZnSb₅₄H₁₂", "forms_relaxed_by_dft": 1, "bonded_neighbours_Å": {"Zn16": "Sb14 2.64, Sb13 2.64, Sb4 2.66, Sb28 2.66"}, "bader_charges_e": {"Zn16": 0.3}, "gap_eV": {"r²SCAN+rVV10": 0.0, "HSE06-D3(BJ)": 0.07}, "dipole_e_Å": -0.22, "positions_Å": "Sb4 2.17 4.37 25.04; Sb13 0.07 1.52 22.48; Sb14 4.26 1.52 22.48; Zn16 2.17 3.11 22.71; Sb28 2.16 4.47 20.42"}, {"state": "Zn in the third atomic layer", "formula": "Ga₅₃ZnSb₅₄H₁₂", "forms_relaxed_by_dft": 1, "bonded_neighbours_Å": {"Zn32": "Sb44 2.61, Sb29 2.61, Sb28 2.62, Sb20 2.62"}, "bader_charges_e": {"Zn32": 0.3}, "gap_eV": {"r²SCAN+rVV10": 0.0, "HSE06-D3(BJ)": 0.06}, "dipole_e_Å": -0.12, "positions_Å": "Sb20 4.33 7.60 22.44; Sb28 2.20 4.52 20.36; Sb29 6.45 4.52 20.36; Zn32 4.33 6.04 20.34; Sb44 4.32 7.53 18.21"}, {"state": "Zn in the fourth atomic layer", "formula": "Ga₅₃ZnSb₅₄H₁₂", "forms_relaxed_by_dft": 1, "bonded_neighbours_Å": {"Zn40": "Sb28 2.60, Sb38 2.60, Sb37 2.61, Sb52 2.62"}, "bader_charges_e": {"Zn40": 0.31}, "gap_eV": {"r²SCAN+rVV10": 0.0, "HSE06-D3(BJ)": 0.05}, "dipole_e_Å": -0.04, "positions_Å": "Sb28 2.17 4.48 20.33; Sb37 0.04 1.47 18.16; Sb38 4.29 1.47 18.16; Zn40 2.17 2.98 18.20; Sb52 2.16 4.47 16.04"}, {"state": "Zn in the sixth atomic layer", "formula": "Ga₅₃ZnSb₅₄H₁₂", "forms_relaxed_by_dft": 1, "bonded_neighbours_Å": {"Zn64": "Sb52 2.60, Sb62 2.60, Sb76 2.61, Sb61 2.61"}, "bader_charges_e": {"Zn64": 0.31}, "gap_eV": {"r²SCAN+rVV10": 0.0, "HSE06-D3(BJ)": 0.05}, "dipole_e_Å": 0.11, "positions_Å": "Sb52 2.16 4.47 15.98; Sb61 0.04 1.46 13.86; Sb62 4.28 1.46 13.86; Zn64 2.16 2.98 13.85; Sb76 2.16 4.46 11.70"}]}, "run_times": ["r²SCAN+rVV10 relaxation in our DFT code, with the learned potential PET-MAD choosing the steps, 5 runs (120 atoms): 492 to 1,084 s each on 32 vCPUs (AMD EPYC, Intel Xeon).", "r²SCAN+rVV10 single point in our DFT code, with a search for lower electronic states, 5 runs (120 atoms): 219 to 582 s each on 32 vCPUs (AMD EPYC, AMD EPYC 9755).", "rev-vdW-DF2 single point in our DFT code, with a search for lower electronic states, 5 runs (120 atoms): 186 to 382 s each on 32 vCPUs (AMD EPYC, AMD EPYC 9755).", "RPBE single point in our DFT code, with a search for lower electronic states, 5 runs (120 atoms): 242 to 537 s each on 32 vCPUs (AMD EPYC 9755, Intel Xeon).", "HSE06-D3(BJ) single point in our DFT code, with a search for lower electronic states, 4 runs (120 atoms): 1,415 to 1,881 s each on 60 vCPUs (AMD EPYC, Intel Xeon).", "HSE06-D3(BJ) single point in our DFT code, with a search for lower electronic states (120 atoms): 54 s on one H100."]}